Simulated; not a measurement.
{"formula": "SrAg2NpCl8", "space_group": "P-1", "property": "magnetic ordering temperature, exchange couplings and magnons", "method": {"name": "r²SCAN+U (U = 1 eV on Np) fit to collinear orders' energies, with a classical Monte Carlo", "program": "The DFT code and UppASD 6.0.2", "known_error": "Our tests had too few crystals with such spins to give its error."}, "notes": ["These values belong to the calculated collinear order, which may well not be the real one, and another order would have others.", "The couplings are from the energies of collinear orders, with the relaxed crystal held. 14 runs were made, in cells of up to 24 atoms. The k-meshes have 16 to 20 points.", "The Curie–Weiss temperature is much rougher than an ordering temperature, and can have the wrong sign where couplings compete.", "With the same couplings, quantum spins S would have mean-field and Curie–Weiss temperatures (S + 1)/S times as large as these classical ones.", "With a U the couplings and magnons may still be too strong. Classical spins order too low, which can hide that in the temperature.", "The remaining notes are on the crystal's structure and ground state.", "The ground state's moments on neptunium are the spins alone, without the orbital moments that spin–orbit coupling brings. The real moments on neptunium, and their order, may be quite different, or they may vanish.", "r²SCAN+U can choose the wrong magnetic order, or give one to a crystal that really has none."], "caution": "Some of these results are doubtful; see the notes after them.", "values": {"curie_temperature_K": null}, "structure": {"cell": {"a": 6.539, "b": 6.667, "c": 8.619, "alpha": 72.76, "beta": 89.21, "gamma": 79.33}, "sites": [["Ag", "2i", 0.5037, 0.3196, 0.1992], ["Sr", "1a", 0, 0, 0], ["Np", "1b", 0, 0, 0.5], ["Cl", "2i", 0.0912, 0.2568, 0.2148], ["Cl", "2i", 0.1293, 0.2173, 0.6739], ["Cl", "2i", 0.3679, 0.7662, 0.5138], ["Cl", "2i", 0.4064, 0.7435, 0.0695]], "relaxed_in": "r²SCAN+U (U = 1 eV on Np)", "starting_structure": "a calculated one from the Alexandria database"}, "ground_state": {"method": "r²SCAN+U", "program": "dft", "energy_above_hull_meV_per_atom": 46, "magnetic_order": "ferromagnetic", "kind_of_order_is_decided_in_this_method": false}, "notes_on_the_results": {"notes": ["Because of the f moments of Np, none of the figures below is given as a value.", "They are fitted to E = −Σ J e·e over pairs of unit vectors, so a positive J favours parallel spins. There are 5 couplings, out to 9.2 Å, which take in those of longer bonds. Of the couplings, 1 is too small to tell from none, and taken as none. The fit misses the energies by 0.00 meV per spin, where those energies span 0.07 meV per spin. The spins are Np 3.0 μB, by the orders' net moments. Spin–orbit coupling is left out, and the functional describes the f moments of Np badly, so what follows may be far from the truth. One of the orders lies 0.07 meV per spin below the calculated order.", "The chief couplings in meV, each with the first atom's number of such neighbours: Np–Np −0.02 (2 at 6.54 Å), 0.00 (2 at 6.67 Å), −0.01 (2 at 8.43 Å), 0.00 (2 at 9.20 Å).", "All of one atom's couplings add up to: Np −0.07 meV.", "Cooled in UppASD, the model ends in another collinear order, 0.07 meV per spin below this order. In that state the Np–Np pairs at 6.54 Å that are parallel in this order have a mean cosine of −1.00, and the Np–Np pairs at 8.43 Å that are parallel in this order have a mean cosine of −1.00.", "In a classical Monte Carlo (UppASD) the cooled state orders at 0.14 K, against 0.25 K in mean field. That state isn't the collinear order that was calculated. The Curie–Weiss temperature is −0.28 K for these classical spins.", "The remaining notes are on the crystal's structure and ground state.", "The magnetic order is undecided, since the lowest states are too close to rank with confidence."]}, "run_times": {"this_property": ["r²SCAN+U single point, 14 runs (24 atoms, spin-polarised): from 41 s (20 k-points) to 97 s (18 k-points) on 16 vCPUs (Intel Xeon), summing to 15 min.", "UppASD, classical Heisenberg Monte Carlo temperature scan with the model's ground state (1 spin and 4 couplings per cell, supercells of some thousands of spins): 26 s on 16 vCPUs (AMD EPYC).", "Together these used 4.1 vCPU-hours."]}}